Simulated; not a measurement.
{"formula": "V3Co5", "space_group": "Cmmm", "property": "magnetic ground state among collinear orders", "method": {"name": "r²SCAN", "program": "dft", "known_error": "On metals of V to Ni other than oxides and halides in our tests, it told rightly whether a magnet has a net moment or is an antiferromagnet in 82 of 96, made strong magnets' net moments 14% too large on average, and gave moments to 13 of 22 that have no magnetic order. Its competing phases and elements may have used any of our builds. Put on one zero, their energies agreed within 0.13 meV per atom in nine of ten, but about one magnetic run in fifty ended in another state."}, "notes": ["The moments are spins alone, and a site's is that within a sphere whose radius is about 0.4 of its atom's shortest bond.", "A label such as V2 counts that element's sites, in the structure's order.", "The polarisation is averaged over about 0.1 eV.", "Moments that are too large can reverse the polarisation's sign, as they do in iron.", "r²SCAN puts the magnetic metals Cr, Fe and Co too low in energy beside many of their compounds, so one that has been made can seem unstable, most of all where that element is among its competing phases.", "In our tests r²SCAN made most magnetic metals' net moments too large, a few by over half. A weak moment can be several times too large, and even a large one may not be real."], "caution": "Some of these results are doubtful; see the notes after them.", "values": {"magnetic_order": "ferromagnetic", "kind_of_order_is_decided_in_this_method": false, "net_moment_μB_per_formula_unit": 9.01, "magnetisation_T": 1.12, "site_moments_μB": {"V2": 0.33, "V1": 0.41, "Co1": 1.98, "Co3": 1.6, "Co2": 1.62}, "spin_polarisation_at_fermi_level_percent": 19, "list_of_orders": [{"order": "spins opposed in all of the Co3–V2 pairs at 2.42 Å, none of the Co3–V1 pairs at 2.43 Å, half of the Co1–Co2 pairs at 2.48 Å and none of the Co2–V2 pairs at 2.53 Å (0.4 to 0.7 μB on V)", "energy_meV_per_magnetic_atom": -6.1}, {"order": "parallel spins", "energy_meV_per_magnetic_atom": 0}, {"order": "spins opposed in none of the Co3–V2 pairs at 2.42 Å, half of the Co3–V1 pairs at 2.43 Å, none of the Co1–Co2 pairs at 2.48 Å and half of the Co2–V2 pairs at 2.53 Å (0.6 μB on V)", "energy_meV_per_magnetic_atom": 9.8}]}, "structure": {"cell": {"a": 5.773, "b": 8.066, "c": 4.031}, "sites": [["V", "2a", 0, 0, 0], ["V", "4j", 0, 0.2563, 0.5], ["Co", "2b", 0.5, 0, 0], ["Co", "4e", 0.25, 0.25, 0], ["Co", "4h", 0.2459, 0, 0.5]], "relaxed_in": "r²SCAN", "starting_structure": "a guess, made by putting other elements into another crystal's structure, and relaxing or resizing it with learned potentials"}, "ground_state": {"method": "r²SCAN", "program": "dft", "energy_above_hull_meV_per_atom": 68}, "notes_on_the_results": {"notes": ["By their coarse meshes of k-points, the list's energies can be several meV off.", "The crystal's relaxation began in space group Amm2 with 8 atoms in the primitive cell, and ended within 0.03 Å of the higher symmetry of space group Cmmm.", "Learned potentials relaxed some other structures of this formula and put them higher, and DFT didn't calculate them, so one may still be lower.", "The magnetic order is undecided, since the lowest states are too close to rank with confidence. One of them has a net moment of 4.6 μB per formula unit, and the values are for another.", "This is the lowest state found from 74 collinear starts. The list's distances and energies, per Co, are from rougher runs with fewer k-points, on one structure from earlier in the search, far from the final one. With the two compared states relaxed and with the full k-points, the best other state (spins opposed in half of the Co3–V1 pairs at 2.43 Å and none of Co1–Co2 at 2.48 Å) lies 10.5 meV per Co higher. The list leaves out further states, from +19.8 up.", "The best other state has relaxed into a structure that differs from the ground state's by a strain of up to 6.8% and shifts of up to 0.25 Å. A start with parallel spins that is relaxed from there reaches no clearly lower form."]}}